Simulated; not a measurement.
{"material": "amorphous Mo₄₃Ta₃₅W₂₂", "family": "amorphous metals", "design": {"base": "Mo", "second": "W", "second_percent": 22, "third": "Ta", "third_percent": 35, "fourth": null, "fourth_percent": 0}, "nominal_atomic_percent": {"Mo": 43.0, "Ta": 35.0, "W": 22.0}, "method": "One cell of this glass, which learned potentials quenched from the melt and DFT then relaxed. One cell's values scatter about the glass's. So fast a quench leaves more disorder than a real glass has, and the composition may really crystallise or unmix. VASP then calculated the cells in r²SCAN at one k-point, without spin. A cell counts as relaxed if no force is over 0.15 eV/Å. For the moduli, our DFT code relaxed the atoms of this cell further, to a tolerance of 0.01 eV/Å, in r²SCAN at one k-point, at VASP's volume and with spin treated as in VASP. No atom moved by more than 0.02 Å. Our DFT code then relaxed the atoms again under each of six strains, at ±1%. A cell gives no moduli if an atom then moves by over 0.15 Å. One k-point is coarse for a metal, so a finer mesh could move the moduli either way. The moduli are Voigt's averages, an upper bound. Neighbours are counted within the mean of their solid-angle shells, and their means are over the atoms. The mean bond length averages each kind of bond's median. The formation energy is from the elements' crystals and molecules, whose runs had their own cutoff and k-meshes, with no correction.", "check_against_measurements": {"summary": "Against measurements on amorphous metals, this method's mean error, and its root-mean-square error in a change, were: density 3% high and 9% (31 cases); Young's modulus 9% low and 17% (58 cases, and 2 with no value). Over amorphous materials of all sorts, they were 1% high and 2% for 50 bond lengths, and 1% high and 13% for 53 coordination numbers. No formation energy or thermal conductivity was compared. Magnetisations were compared almost only for alloys rich in Fe, Co and Ni. The spins start parallel, so a dilute alloy can keep a moment here and really be no ferromagnet, as Co₄₅Y₅₅ did, with 0.12 T. Moduli for which DFT relaxed the atoms under strain, as here, weren't compared with measurements. In those that were, a learned potential proposed how the atoms shift, which relaxes them less fully, and so gives stiffer values. So this record's method is probably further below measured moduli, on average, than that comparison shows.", "properties": {"density": {"bar": "missed, with an error in a change of 9%, against a bar of 5.5% and 80% for predicting no change", "least_change_taken_as_resolved": "10%"}, "Young's modulus": {"bar": "unchecked", "least_change_taken_as_resolved": "22%"}}}, "atoms_in_the_cell": {"Mo": 42, "Ta": 34, "W": 22}, "density_g_per_cm3": 14.085, "youngs_modulus_gpa": 134.154, "mean_coordination": 12.878, "mean_bond_length_angstrom": 2.934, "formation_energy_ev_per_atom": 0.278, "bulk_modulus_gpa": 226.178, "shear_modulus_gpa": 47.873, "failures": [], "structure_from_the_learned_potential": {"cubic_cell_side_angstrom": 11.878, "positions_angstrom": {"Mo": [[4.302, 1.236, 9.244], [0.091, 9.621, 5.186], [7.963, 0.719, 0.101], [8.806, 10.883, 10.077], [7.29, 5.508, 3.232], [8.995, 4.126, 8.14], [7.073, 9.49, 7.953], [4.885, 6.368, 3.986], [6.089, 7.119, 8.082], [8.666, 2.357, 4.113], [9.385, 4.514, 1.912], [3.929, 7.216, 1.383], [4.713, 9.786, 9.05], [11.214, 10.753, 9.495], [4.907, 11.092, 3.906], [10.58, 8.65, 0.851], [2.471, 1.213, 6.974], [6.56, 0.999, 5.197], [3.03, 3.7, 9.317], [10.793, 2.584, 6.352], [2.792, 8.652, 10.953], [11.681, 5.584, 2.231], [3.17, 10.13, 1.697], [3.568, 1.036, 2.034], [7.115, 0.186, 7.858], [2.814, 8.731, 3.774], [0.422, 4.905, 4.77], [7.264, 3.659, 0.763], [9.53, 9.903, 7.217], [7.955, 9.447, 0.742], [0.039, 7.712, 3.468], [9.403, 3.444, 10.995], [7.773, 2.635, 6.707], [10.125, 11.186, 1.146], [9.612, 8.406, 9.993], [7.978, 11.619, 3.014], [0.011, 8.512, 7.709], [8.874, 6.493, 0.152], [6.162, 3.533, 4.294], [6.301, 11.207, 10.484], [3.983, 1.752, 4.42], [9.048, 7.211, 2.729]], "Ta": [[5.291, 1.737, 11.857], [2.158, 5.203, 0.069], [7.109, 10.319, 5.399], [2.365, 6.004, 3.043], [4.438, 6.566, 10.218], [4.65, 11.425, 6.698], [0.074, 11.699, 6.802], [1.326, 7.911, 1.129], [9.186, 4.879, 5.167], [6.376, 6.553, 0.851], [2.371, 2.331, 11.645], [11.723, 3.406, 0.66], [4.866, 8.384, 5.869], [1.623, 3.836, 7.095], [7.47, 5.467, 10.124], [0.403, 10.155, 2.504], [9.511, 9.642, 3.691], [7.586, 7.647, 5.301], [0.729, 0.927, 1.824], [6.1, 8.755, 2.944], [3.52, 11.5, 11.265], [1.101, 1.218, 9.243], [4.808, 2.615, 6.893], [10.43, 7.41, 5.487], [2.955, 8.044, 8.197], [2.023, 10.606, 8.894], [1.782, 6.877, 5.889], [11.784, 3.635, 9.532], [1.435, 5.989, 9.055], [7.173, 2.311, 9.747], [4.494, 4.032, 2.006], [9.784, 1.209, 8.565], [2.056, 11.507, 4.301], [6.426, 5.259, 6.212]], "W": [[1.206, 2.098, 4.887], [11.423, 5.973, 11.63], [0.405, 8.284, 10.284], [2.486, 9.85, 6.301], [1.875, 3.399, 2.57], [9.588, 1.794, 1.677], [11.041, 1.141, 11.182], [8.796, 6.987, 7.598], [0.902, 10.72, 11.65], [3.855, 5.589, 7.29], [6.269, 1.627, 2.521], [5.134, 9.043, 0.003], [10.323, 6.009, 9.421], [5.738, 4.273, 8.648], [4.934, 4.187, 11.15], [10.925, 0.364, 3.922], [3.414, 4.312, 4.927], [9.214, 0.235, 5.831], [11.286, 5.438, 7.113], [11.116, 3.073, 3.447], [5.771, 11.188, 1.344], [7.072, 8.296, 10.336]]}}, "structure_relaxed_by_dft": {"cubic_cell_side_angstrom": 11.881, "positions_angstrom": {"Mo": [[4.357, 1.302, 9.335], [0.096, 9.653, 5.178], [7.93, 0.591, 0.262], [8.785, 11.117, 9.985], [7.256, 5.412, 3.196], [8.921, 4.245, 8.133], [7.021, 9.544, 7.949], [4.923, 6.37, 3.94], [6.134, 7.097, 8.114], [8.659, 2.47, 3.966], [9.428, 4.501, 1.856], [3.94, 7.159, 1.301], [4.679, 9.75, 9.157], [11.195, 10.84, 9.317], [4.866, 10.992, 4.055], [10.554, 8.513, 0.919], [2.48, 1.147, 7.108], [6.532, 0.979, 5.26], [3.04, 3.768, 9.319], [10.742, 2.666, 6.226], [2.82, 8.636, 10.962], [11.73, 5.524, 2.206], [3.1, 10.172, 1.666], [3.587, 1.043, 2.095], [7.111, 0.228, 7.815], [2.797, 8.738, 3.747], [0.431, 4.899, 4.764], [7.285, 3.576, 0.814], [9.427, 9.978, 7.177], [7.951, 9.29, 0.807], [11.876, 7.647, 3.508], [9.42, 3.493, 10.982], [7.781, 2.698, 6.663], [10.101, 11.103, 1.143], [9.69, 8.631, 10.109], [7.982, 11.63, 3.028], [0.075, 8.685, 7.675], [8.965, 6.54, 0.097], [6.123, 3.491, 4.378], [6.281, 11.18, 10.489], [3.951, 1.776, 4.489], [9.023, 7.091, 2.833]], "Ta": [[5.381, 1.68, 0.036], [2.234, 5.245, 0.093], [7.124, 10.303, 5.385], [2.383, 6.014, 3.093], [4.458, 6.531, 10.185], [4.649, 11.31, 6.841], [0.019, 11.823, 6.736], [1.328, 7.87, 1.146], [9.141, 4.921, 5.164], [6.412, 6.537, 0.826], [2.587, 2.447, 11.712], [11.831, 3.359, 0.547], [4.863, 8.36, 5.798], [1.59, 3.798, 7.091], [7.466, 5.406, 10.185], [0.379, 10.122, 2.486], [9.511, 9.619, 3.678], [7.61, 7.651, 5.316], [0.801, 0.842, 1.623], [6.181, 8.672, 2.934], [3.412, 11.564, 11.356], [1.075, 1.247, 9.408], [4.722, 2.625, 6.946], [10.413, 7.427, 5.556], [2.979, 8.11, 8.113], [2.019, 10.634, 8.926], [1.761, 6.906, 5.913], [11.657, 3.661, 9.425], [1.474, 6.012, 9.084], [7.284, 2.212, 9.802], [4.501, 3.979, 2.008], [9.8, 1.364, 8.446], [2.079, 11.549, 4.167], [6.341, 5.328, 6.177]], "W": [[1.172, 2.035, 5.008], [11.486, 5.961, 11.622], [0.444, 8.312, 10.255], [2.46, 9.906, 6.21], [1.885, 3.377, 2.578], [9.684, 1.768, 1.623], [10.872, 1.1, 11.133], [8.772, 7.074, 7.64], [0.751, 10.579, 11.618], [3.847, 5.568, 7.316], [6.207, 1.579, 2.624], [5.186, 9.069, 11.872], [10.336, 6.179, 9.423], [5.808, 4.22, 8.648], [4.996, 4.132, 11.144], [10.934, 0.345, 3.86], [3.369, 4.308, 4.938], [9.215, 0.299, 5.776], [11.301, 5.488, 7.126], [11.206, 3.016, 3.373], [5.716, 11.122, 1.44], [7.143, 8.25, 10.319]]}}, "run_times": ["tight r²SCAN relaxation in our DFT code, 4 runs (98 to 102 atoms): 36 to 72 s each on 16 vCPUs (AMD EPYC, Intel Xeon).", "r²SCAN relaxations in our DFT code at a strain of each sign, 24 runs (98 to 102 atoms): 87 to 406 s each on 16 vCPUs (AMD EPYC, Intel Xeon)."]}